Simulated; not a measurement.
{"reaction": "Co(Me-amd)3 + H2O → Co(OH)(Me-amd)2 + HMe-amd", "what": "Exchange of Me-amd in tris(N,N'-dimethylacetamidinato)cobalt with H2O, in the gas", "ligands": {"Me-amd": "N,N'-dimethylacetamidinato", "OH": "hydroxo"}, "about": "Each species is calculated as one uncharged molecule in vacuum, in its lowest form found, whatever its form in a real solid, liquid or vapour. Molecules are chosen to fill series, and some have never been made.", "series": ["Exchange of Me-amd in M(Me-amd)3 with H2O, in the gas", "Exchange of X in CoX3 with H2O, in the gas"], "method": {"program": "The DFT code, in Gaussian basis sets, with all electrons and scalar relativity (X2C).", "structures": "Shapes, conformers and spins were searched with the learned potential OrbMol-v2. The lowest few of each spin were then relaxed in PBE0-D3(BJ), which also gave the harmonic vibrations. That used x2c-TZVPPall on C and H, and the energies' basis on other atoms.", "energies": "Single points on those structures, each with a search for lower electronic states, in x2c-TZVPPall (quadruple zeta from K on) with added diffuse functions, and with no counterpoise correction. Open shells are unrestricted, and so is a singlet where that lowers it. Each species has the spin that is lowest in ωB97M-V, which is the main method. ωB97M(2) is a double hybrid. Its second-order term can fail badly for a partly filled d shell, above all in the first row.", "thermal_terms": "An ideal gas at 1 bar, of rigid rotors with PBE0-D3(BJ)'s unscaled harmonic vibrations. The entropy of modes under about 100 cm⁻¹ is damped by Grimme's formula. Only one conformer counts, so entropies and free energies of floppy molecules are rough. All the methods share these terms, and the spin–orbit shift.", "charges_and_bond_orders": "Intrinsic charges and spin populations come from the DFT code's own form of intrinsic atomic orbitals, and bond orders are Wiberg–Mayer indices in similar orbitals.", "spin_orbit_coupling": "Only degenerate radicals' first-order lowering is counted, from their PBE0 orbitals, or for a free atom from the DFT code's built-in PBE atom."}, "check_against_measurements": "This reaction counts as unchecked, as the check had too few cases like it. On 30 measured exchange enthalpies (nearly all the mean, per ligand, of replacing all of a centre's halides, methyls or hydrides with HF or water), ωB97M-V is off by a mean of 5 kJ/mol (11%), and passes the marks that were set beforehand.", "check_of_the_search": "Of 139 random reactions that were searched again, with 2.5 times the effort and other random starts, 0 of 263 species and 2 of 32 saddles came out over 4 kJ/mol lower. The largest fall in a barrier was 41 kJ/mol (13%). The reaction enthalpies moved by a mean of 0.1 kJ/mol (0.04%). That leaves out 1 whose repeat hadn't ended.", "doubts": ["Some of these results are doubtful; see the notes after them."], "products_less_reactants": {"enthalpy_at_298_K_kJ_per_mol": {"ωB97M-V": 76.8, "PBE0-D3(BJ)": 59.9, "r²SCAN-D4": 71.1, "ωB97M(2)": 118.3}, "agreement": "The 4 values agree on its sign. They span 58 kJ/mol, or 76% of ωB97M-V's.", "its_parts_kJ_per_mol": {"ωB97M-V electronic energy": 75.1, "spin–orbit shift": 0.0, "PBE0-D3(BJ) zero-point energy": 6.0, "heating to 298 K": -4.4}, "PBE0-D3(BJ)_entropy_at_298_K_J_per_mol_K": 70, "ωB97M-V_Gibbs_energy_at_1_bar_kJ_per_mol": {"298 K": 56, "500 K": 38, "700 K": 20}, "D3(BJ)_dispersion's_part_of_PBE0's_value_kJ_per_mol": 25.2}, "barrier": {"path": "One step, in the reactant's spin, in which one molecule of the co-reactant binds to the centre, and passes a hydrogen to the leaving ligand's donor atom. No other mechanism was searched, and one may be faster. No saddle in the product's spin was searched, nor the crossing to it, so the real rate may be higher or lower by powers of ten. Any complex of the two reactants isn't calculated here. Where a Lewis acid meets a base such as NH3 or H2O, the barrier from their complex can be higher by 100 kJ/mol or more.", "search": "It's the lowest found in 48 tries with the learned potential OrbMol-v2, refined in PBE0-D3(BJ). Only the potential's own saddle, which lies close by, was followed downhill to both sides.", "check_against_measurements": "This kind of step is unchecked, as the check had no such case. A check on 9 measured activation energies (of β-hydride elimination from alkyls of B, Al and Ga, and of the decay of SiH4, Si2H6 and GeH4) missed its marks, as only 5 gave a saddle in PBE0. With ωB97M-V added for such saddles, 9 of the same cases give one, and ωB97M-V is off by a mean of 10 kJ/mol (6.3%), and most on Si2H6, whose saddle lies under its products. Its changes between like molecules are 83% off, and too few are clear for a verdict.", "notes": ["The saddle is a singlet, and leads to products of that spin or to their complex. Reaching the triplet product needs a change of spin, and a saddle in that spin may lie lower.", "In enthalpy the saddle lies below the separate products, so parting those takes more than this barrier."], "from_the_separate_reactants_to_the_saddle_without_tunnelling": {"enthalpy_at_298_K_kJ_per_mol": {"ωB97M-V": 41.6, "PBE0-D3(BJ)": 41.7, "r²SCAN-D4": 36.2, "ωB97M(2)": 45.7}, "agreement": "The 4 values agree on its sign. They span 10 kJ/mol, or 23% of ωB97M-V's.", "its_parts_kJ_per_mol": {"ωB97M-V electronic energy": 38.5, "spin–orbit shift": 0.0, "PBE0-D3(BJ) zero-point energy": 9.7, "heating to 298 K": -6.6}, "PBE0-D3(BJ)_entropy_at_298_K_J_per_mol_K": -156, "ωB97M-V_Gibbs_energy_at_1_bar_kJ_per_mol": {"298 K": 88, "500 K": 117, "700 K": 145}, "D3(BJ)_dispersion's_part_of_PBE0's_value_kJ_per_mol": -10.6}, "saddle_in_PBE0-D3(BJ)": {"imaginary_wavenumber_cm⁻¹": 112, "breaking": [{"bond": "O–H", "length_Å": 1.006, "order": 0.66}, {"bond": "Co–N", "length_Å": 2.794, "order": 0.06}], "forming": [{"bond": "N–H", "length_Å": 1.641, "order": 0.2}, {"bond": "Co–O", "length_Å": 2.89, "order": 0.06}], "moving_hydrogen's_intrinsic_charge_e": 0.35, "centre's_intrinsic_charge_e": 1.21, "atoms_Å": "Co 0.000 0.000 0.000; C 3.862 -1.518 0.463; N 2.467 -1.186 0.562; C 1.576 -2.145 0.605; C 1.994 -3.588 0.704; N 0.293 -1.810 0.534; C -0.749 -2.762 0.804; H 4.222 -2.152 1.285; H 4.446 -0.597 0.491; H 4.121 -2.034 -0.474; H 1.157 -4.276 0.622; H 2.507 -3.774 1.651; H 2.706 -3.816 -0.091; H -0.572 -3.331 1.722; H -1.688 -2.225 0.925; H -0.898 -3.479 -0.014; C -0.925 0.944 2.870; N -1.078 0.459 1.540; C -2.169 0.387 0.825; C -3.537 0.838 1.213; N -1.857 -0.145 -0.354; C -2.587 0.056 -1.566; H -0.382 1.895 2.876; H -0.347 0.233 3.468; H -1.884 1.101 3.371; H -3.649 0.887 2.294; H -4.290 0.158 0.815; H -3.734 1.832 0.804; H -3.667 0.035 -1.388; H -2.348 -0.739 -2.273; H -2.336 1.013 -2.040; C 0.151 3.096 -0.292; N 0.094 1.760 -0.799; C 0.880 1.281 -1.746; C 1.777 2.088 -2.621; N 0.797 -0.036 -1.745; C 1.640 -0.908 -2.502; H 0.259 3.831 -1.097; H -0.779 3.325 0.233; H 0.978 3.225 0.413; H 2.713 2.284 -2.092; H 2.010 1.554 -3.541; H 1.326 3.048 -2.869; H 1.546 -0.727 -3.579; H 1.331 -1.937 -2.318; H 2.697 -0.828 -2.226; O 2.155 1.298 1.422; H 2.296 0.346 1.126; H 2.120 1.255 2.378"}}, "rates": {"method": "Transition-state theory for this one path, with no tunnelling or recrossing, for a free precursor molecule in 100 Pa of the co-reactant. It's capped where the step or its reverse would outrun the collisions of hard spheres 5 Å across. Where the two bind by over about 90 kJ/mol, most of the precursor can be held as their complex, and reacts more slowly than this. No saddle in the product's spin was searched, nor the crossing to it, so the real rate may be higher or lower by powers of ten. It's the forward rate alone, in the high-pressure limit, so a small molecule at a reactor's pressure can be far slower, and a surface far faster. The rates aren't checked against measurements, and an error of 10 kJ/mol changes one 8-fold at 300 °C. The methods share their entropies, whose error can be tenfold too, and isn't in the spread.", "200 °C": {"log10_of_the_rate_per_s": {"ωB97M-V": -2.5, "PBE0-D3(BJ)": -2.5, "r²SCAN-D4": -1.9, "ωB97M(2)": -3.0}, "spread_across_methods_in_powers_of_ten": 1.1, "in_ωB97M-V": {"set_by": "the saddle", "ΔH_kJ_per_mol": 41, "log10_of_the_prefactor_of_exp(−ΔH/RT)_per_s": 2.1}}, "300 °C": {"log10_of_the_rate_per_s": {"ωB97M-V": -1.5, "PBE0-D3(BJ)": -1.5, "r²SCAN-D4": -1.0, "ωB97M(2)": -1.9}, "spread_across_methods_in_powers_of_ten": 0.9, "in_ωB97M-V": {"set_by": "the saddle", "ΔH_kJ_per_mol": 42, "log10_of_the_prefactor_of_exp(−ΔH/RT)_per_s": 2.3}}, "400 °C": {"log10_of_the_rate_per_s": {"ωB97M-V": -0.8, "PBE0-D3(BJ)": -0.8, "r²SCAN-D4": -0.4, "ωB97M(2)": -1.1}, "spread_across_methods_in_powers_of_ten": 0.7, "in_ωB97M-V": {"set_by": "the saddle", "ΔH_kJ_per_mol": 42, "log10_of_the_prefactor_of_exp(−ΔH/RT)_per_s": 2.5}}}, "species": [{"species": "Co(Me-amd)3", "name": "tris(N,N'-dimethylacetamidinato)cobalt", "formula": "C12H27CoN6", "spin": "singlet", "spins_tried": ["singlet", "triplet", "quintet"], "starts_relaxed": {"by the learned potential": 74, "by DFT, until clearly higher": 3}, "in_PBE0-D3(BJ)": {"bonds_to_the_centre": [{"ligand": "Me-amd", "count": 3, "binds": "by 2 of its 2 possible donor atoms", "distances_Å": {"Co–N": [1.928, 1.933]}, "sum_of_those_bonds'_orders": 0.85, "ligand's_intrinsic_charge_e": -0.39}], "angles_degrees": {"N–Co–N": [67, 93, 101, 164]}, "centre's_charge_e": {"intrinsic": 1.17, "Bader": 1.33}, "dipole_moment_D": 0.15, "highest_filled_level_eV": -4.98, "orbital_gap_eV": 4.72, "zero_point_energy_kJ_per_mol": 1035.6, "entropy_at_298_K_J_per_mol_K": 714, "strongest_harmonic_infrared_bands_[cm⁻¹,km/mol]": [[1266, 204], [1431, 234], [1602, 311], [1640, 746], [2970, 383]], "atoms_Å": "Co 0.000 0.000 0.000; C 3.025 -0.412 0.702; N 1.635 -0.724 0.734; C 1.122 -1.939 0.794; C 1.869 -3.159 1.228; N -0.127 -1.885 0.385; C -1.155 -2.854 0.543; H 3.620 -1.107 1.306; H 3.187 0.593 1.096; H 3.437 -0.426 -0.318; H 1.204 -4.006 1.378; H 2.405 -2.968 2.159; H 2.608 -3.437 0.472; H -0.767 -3.845 0.797; H -1.865 -2.563 1.328; H -1.729 -2.949 -0.383; C -0.746 0.359 3.015; N -0.937 0.493 1.612; C -2.054 0.717 0.955; C -3.337 1.235 1.522; N -1.855 0.434 -0.319; C -2.643 0.903 -1.409; H 0.163 0.883 3.323; H -0.621 -0.692 3.306; H -1.578 0.769 3.596; H -3.331 1.219 2.610; H -4.180 0.639 1.170; H -3.503 2.266 1.198; H -3.700 1.008 -1.140; H -2.579 0.199 -2.241; H -2.299 1.877 -1.786; C 0.441 3.091 -0.235; N 0.607 1.729 -0.610; C 0.979 1.243 -1.775; C 1.652 1.991 -2.880; N 0.683 -0.043 -1.807; C 1.243 -1.004 -2.695; H 0.996 3.779 -0.881; H -0.615 3.393 -0.257; H 0.792 3.243 0.789; H 2.701 1.695 -2.952; H 1.179 1.766 -3.837; H 1.614 3.066 -2.719; H 1.468 -0.579 -3.680; H 0.540 -1.827 -2.841; H 2.174 -1.444 -2.306"}}, {"species": "H2O", "name": "water", "formula": "H2O", "smiles": "O", "spin": "singlet"}, {"species": "Co(OH)(Me-amd)2", "name": "bis(N,N'-dimethylacetamidinato)(hydroxo)cobalt", "formula": "C8H19CoN4O", "spin": "triplet", "⟨S²⟩_in_ωB97M-V": 2.035, "spins_tried": ["singlet", "triplet", "quintet"], "electronic_energies_of_other_low_spins_over_this_one_kJ_per_mol": {"quintet": {"ωB97M-V": 24.0, "PBE0-D3(BJ)": 10.6, "r²SCAN-D4": 24.4, "ωB97M(2)": 58.3}, "broken-symmetry singlet (a mixture of spins, with ⟨S²⟩ = 0.50 in ωB97M-V)": {"ωB97M-V": 24.9, "PBE0-D3(BJ)": 28.9, "r²SCAN-D4": 14.1, "ωB97M(2)": 3.8}}, "starts_relaxed": {"by the learned potential": 102, "by DFT, until clearly higher": 6}, "in_PBE0-D3(BJ)": {"bonds_to_the_centre": [{"ligand": "OH", "count": 1, "distances_Å": {"Co–O": 1.775}, "bond_order": 0.69, "relaxed_force_constant_N_per_m": 318, "ligand's_intrinsic_charge_e": -0.52}, {"ligand": "Me-amd", "count": 1, "binds": "by 2 of its 2 possible donor atoms", "distances_Å": {"Co–N": [1.926, 1.94]}, "sum_of_those_bonds'_orders": 0.82, "ligand's_intrinsic_charge_e": -0.34}, {"ligand": "Me-amd", "count": 1, "binds": "by 2 of its 2 possible donor atoms", "distances_Å": {"Co–N": [1.947, 2.095]}, "sum_of_those_bonds'_orders": 0.74, "ligand's_intrinsic_charge_e": -0.48}], "angles_degrees": {"N–Co–N": [65, 68, 95, 99, 116, 167], "N–Co–O": [95, 97, 105, 159]}, "centre's_charge_e": {"intrinsic": 1.35, "Bader": 1.43}, "centre's_intrinsic_spin_population": 1.84, "dipole_moment_D": 4.33, "highest_filled_level_eV": -5.51, "orbital_gap_eV": 4.06, "zero_point_energy_kJ_per_mol": 725.7, "entropy_at_298_K_J_per_mol_K": 613, "strongest_harmonic_infrared_bands_[cm⁻¹,km/mol]": [[1258, 149], [1430, 168], [1616, 342], [2981, 228], [3001, 155]], "atoms_Å": "Co 0.000 0.000 0.000; O -0.970 1.259 -0.790; H -0.652 1.399 -1.685; C -1.165 1.300 2.578; N -0.761 0.184 1.775; C 0.042 -0.778 2.177; C 0.532 -0.978 3.570; N 0.435 -1.500 1.126; C 1.558 -2.388 1.183; H -1.669 2.016 1.929; H -0.326 1.813 3.063; H -1.876 0.996 3.353; H -0.094 -0.449 4.286; H 0.551 -2.038 3.823; H 1.554 -0.600 3.659; H 2.510 -1.854 1.300; H 1.611 -2.955 0.254; H 1.467 -3.106 2.004; C 3.033 1.477 0.278; N 1.981 0.644 -0.224; C 2.042 -0.016 -1.356; C 3.254 -0.152 -2.224; N 0.876 -0.572 -1.642; C 0.648 -1.552 -2.655; H 2.763 1.825 1.276; H 3.993 0.953 0.369; H 3.198 2.372 -0.336; H 3.007 0.052 -3.267; H 3.643 -1.171 -2.174; H 4.041 0.532 -1.913; H 1.273 -1.384 -3.540; H 0.840 -2.577 -2.306; H -0.394 -1.512 -2.978"}}, {"species": "HMe-amd", "name": "N,N'-dimethylacetamidine", "formula": "C4H10N2", "smiles": "CN=C(C)NC", "spin": "singlet"}], "notes_on_the_results": {"doubts": ["The reaction energy by ωB97M(2) lies 41 kJ/mol outside the range of ωB97M-V, PBE0-D3(BJ) and r²SCAN-D4. Either side may be wrong, as where one determinant describes a species badly.", "The DFT code warned of the saddle in r²SCAN-D4 (changed spin, unstable start), so that method's value is less sure."]}, "run_times": ["search over shapes, conformers and spins, with the learned potential OrbMol-v2, 4 runs (3 to 46 atoms): 13 to 1,346 s each on 4 vCPUs (AMD EPYC).", "PBE0-D3(BJ) relaxations and vibrations, in the DFT code, 2 runs (33 to 46 atoms): 2,603 to 5,703 s each on 16 vCPUs (AMD EPYC).", "single points in four functionals, with PBE0's charges and bond orders, in the DFT code, 4 runs (33 to 46 atoms): 463 to 1,424 s each on 16 vCPUs (AMD EPYC).", "PBE0-D3(BJ) relaxations and vibrations, in the DFT code, 2 runs (3 to 16 atoms): 7 to 44 s each on 4 vCPUs (AMD EPYC).", "single points in four functionals, with PBE0's charges and bond orders, in the DFT code, 2 runs (3 to 16 atoms): 13 to 51 s each on 4 vCPUs (AMD EPYC).", "search for the saddle point, with the learned potential OrbMol-v2 (49 atoms): 3,495 s on 4 vCPUs (AMD EPYC).", "PBE0-D3(BJ) saddle search and vibrations, in the DFT code (49 atoms): 2,066 s on 32 vCPUs (Intel Xeon).", "single points in four functionals, with PBE0's charges and bond orders, in the DFT code (49 atoms): 640 s on 32 vCPUs (AMD EPYC)."]}